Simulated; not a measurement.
{"material": "amorphous SiO₂/largely crystalline HfO₂ with an oxide layer of 50% Sr and 50% Zr", "family": "dipole layers between amorphous silica and largely crystalline hafnia", "design": {"dopant": "Zr", "codopant": "Sr", "share": 50}, "added_cations_1e14_per_cm2": {"Sr": 3.63, "Zr": 3.63}, "method": "Learned potentials made this structure. NEP89 quenched the two films, and PET-MAD relaxed them, and then, with every mass set to 25 u, melted the middle of the stack at 5000 K, held it at 3200 K for 4.5 ps, cooled it to 1400 K in 9 ps and then to 100 K, and relaxed it. r²SCAN at 500 eV (PAW, Γ point, dipole correction) then relaxed it for up to 12 steps, towards 0.12 eV/Å. Atoms tagged 0 stayed where the potentials put them, and those tagged 2 moved as one body. The undoped stacks' and crystalline oxides' values were calculated beforehand in the DFT code, with the same PAW files. A threshold shift is the vacuum step of a blank, which is the same stack with a layer of HfO₂, less this stack's.", "check_against_measurements": "This method missed its check: for six elements, differences between mean shifts were 0.32 V off, where 0.25 was allowed and predicting no change gives 0.44. That supports a large change's direction, and not its size. The other quantities are unchecked. Measured with Sr alone, in other stacks: the most negative of five caps of unknown dose (Kirsch et al., Applied Physics Letters, 2008), whose shifts were 0.25 to 0.6 V in size (Sivasubramani et al., VLSI Symposium 2007). No measured shift was compared for Zr.", "limits": "There is no silicon channel, gate metal or fixed charge, and the layer was put at the interface by hand. The potentials have no explicit long-range electrostatics. PET-MAD's energies favour large dipoles more than r²SCAN's do, so it probably exaggerates differences between layers. The slab's free faces can set its gap. The melt's height is fixed by an assumed volume for each oxide, which the added thickness mostly repeats.", "note": "This is one small glass. Its step scatters from glass to glass by 0.6 to 1.2 V, depending on the layer, so only the mean of many is a prediction. A state's shares are as the DFT code divides it among the atoms, and another division would give other shares.", "zero_of_the_shifts": "The blank only adds HfO₂ to HfO₂, which should shift nothing, yet its vacuum step lies 0.26 ± 0.05 V from that of the stack with no layer, for an unknown cause. So the zero of these shifts is unsure by about that much, and those from the blank were mostly more negative than the measured ones.", "threshold_shift_of_all_cells_V": {"mean": -0.602, "standard_error": 0.078, "cells": 128, "mean_from_the_stack_with_no_layer": -0.338}, "r2SCAN": {"vacuum_step_hafnia_less_silica_eV": -0.244, "slab_gap_eV": 3.807, "highest_filled_state_shares": {"Si": 0.0, "O": 0.95, "Hf": 0.05, "Sr": 0.0, "Zr": 0.0}, "lowest_empty_state_shares": {"Si": 0.01, "O": 0.44, "Hf": 0.35, "Sr": 0.03, "Zr": 0.16}, "threshold_shift_V": -1.296, "largest_force_left_eV_per_angstrom": 0.39, "dopants": {"Sr": {"effective_coordination_number": 6.36, "oxygen_bond_angstrom": 2.614, "share_of_its_oxygens_on_Si": 0.35, "share_of_its_oxygens_on_Hf": 0.78}, "Zr": {"effective_coordination_number": 5.07, "oxygen_bond_angstrom": 2.073, "share_of_its_oxygens_on_Si": 0.29, "share_of_its_oxygens_on_Hf": 0.76}}, "Si_O_Si_bridges": 42, "oxygens_on_one_Si": 12, "O_O_bonds": 0}, "structure_from_the_learned_potentials": {"cell_angstrom": [10.5, 10.5, 30.0], "elements": "Si O Si O O O O Si Si Si O Si Si O O O O O Si O O O Si Si O O Si O O Si Si O Si O O O O O Si O O Si O O O O O Si Si O O O O Si Si O O O O O O Si Si O O O O Si O Si O O O Hf Hf O Hf Hf O Hf Hf O O O O O O O O O Hf Hf Hf O O O O O O O Hf Hf Hf Hf O O O O Hf O O O Hf O O Hf O O O O O Hf O O O O O Hf O O O O Hf O Hf Hf Hf Hf O O O O O Hf Sr O O O Sr O Sr Zr O O Zr Zr Sr O Zr O O O O O", "tags": "11111001000011011001110101010110000100111000010100101100000111001011101122211121121121111122211112121112121211111212221211212212111211111211122111111111111111111111", "positions_angstrom": [[6.396, 6.9, 10.062], [1.146, 8.609, 12.988], [2.055, 4.456, 11.076], [3.397, 1.089, 12.566], [7.209, 0.459, 10.158], [4.228, 0.771, 6.402], [3.615, 0.023, 8.757], [10.158, 6.144, 10.551], [8.544, 1.323, 6.518], [1.654, 8.799, 7.022], [7.317, 7.693, 6.5], [6.32, 3.353, 6.554], [8.676, 3.412, 11.054], [7.34, 3.126, 10.245], [10.498, 6.438, 8.944], [6.448, 6.255, 11.524], [9.06, 4.955, 10.758], [3.289, 8.769, 6.853], [4.272, 9.977, 7.372], [6.787, 8.448, 10.134], [9.958, 2.492, 10.741], [1.754, 0.897, 15.328], [1.027, 1.058, 6.234], [5.887, 3.042, 9.57], [3.034, 5.487, 8.419], [4.846, 2.145, 10.447], [7.544, 6.204, 7.142], [9.72, 7.291, 11.646], [8.376, 9.32, 8.382], [4.768, 1.179, 11.76], [7.24, 2.245, 13.558], [3.107, 3.1, 7.528], [0.102, 6.146, 7.364], [7.594, 2.522, 5.97], [7.888, 10.376, 6.102], [7.342, 9.53, 12.408], [9.104, 5.886, 6.835], [1.35, 9.315, 8.564], [2.531, 4.027, 13.965], [9.744, 10.462, 10.321], [0.985, 5.623, 11.297], [2.081, 4.222, 8.064], [1.308, 1.248, 7.839], [0.946, 4.78, 7.056], [2.177, 1.953, 5.455], [2.177, 3.566, 12.432], [8.712, 1.345, 8.163], [6.597, 9.73, 11.026], [7.343, 9.203, 7.102], [6.665, 4.953, 6.562], [5.986, 1.672, 12.721], [1.139, 9.95, 5.975], [5.051, 10.112, 11.35], [4.119, 5.602, 9.585], [8.544, 0.18, 9.286], [5.803, 9.532, 7.494], [6.145, 2.661, 8.033], [0.892, 7.412, 6.714], [7.179, 6.339, 8.721], [8.275, 3.156, 12.628], [1.711, 3.751, 9.634], [0.152, 1.056, 11.1], [2.012, 0.276, 8.95], [4.918, 3.121, 5.717], [3.442, 5.315, 11.041], [10.025, 1.533, 5.873], [1.634, 0.835, 10.412], [10.364, 7.654, 13.157], [5.262, 4.507, 9.441], [3.613, 2.255, 6.228], [4.8, 7.04, 9.61], [9.146, 8.41, 14.041], [2.186, 9.739, 22.696], [9.192, 8.068, 23.826], [0.453, 5.631, 22.218], [0.006, 5.966, 20.058], [9.178, 2.794, 21.698], [0.434, 4.295, 18.81], [9.202, 4.642, 22.723], [5.44, 7.005, 16.276], [5.737, 7.659, 20.029], [7.443, 6.823, 23.954], [5.368, 5.188, 17.536], [7.478, 1.353, 21.307], [5.691, 1.676, 23.4], [4.574, 9.231, 20.043], [7.573, 8.857, 20.075], [8.897, 0.63, 18.524], [8.98, 7.746, 18.1], [2.481, 4.692, 17.29], [3.934, 0.34, 23.233], [7.435, 0.34, 23.244], [5.69, 8.076, 23.819], [7.455, 6.317, 20.274], [3.968, 3.737, 21.221], [2.222, 3.856, 19.595], [1.312, 3.758, 15.043], [3.945, 9.262, 24.536], [3.157, 9.282, 14.536], [9.193, 1.672, 23.416], [2.32, 2.601, 16.474], [5.432, 3.765, 16.034], [4.302, 0.511, 19.321], [3.953, 5.634, 22.216], [4.435, 5.989, 20.056], [2.192, 1.676, 23.398], [6.272, 0.446, 18.464], [2.182, 7.169, 22.019], [7.423, 2.1, 18.992], [4.14, 1.22, 21.406], [4.137, 2.731, 17.361], [8.36, 9.422, 16.229], [2.185, 2.655, 21.462], [5.703, 4.648, 22.713], [7.426, 3.774, 21.16], [0.432, 0.338, 23.243], [5.684, 7.168, 22.014], [3.943, 6.821, 23.957], [7.074, 3.049, 17.296], [0.438, 9.258, 24.544], [5.47, 2.662, 19.584], [7.605, 9.472, 18.185], [7.432, 9.261, 24.545], [3.451, 7.338, 16.446], [2.202, 4.646, 22.715], [0.443, 6.817, 23.963], [6.802, 3.358, 14.609], [7.458, 5.632, 22.216], [0.434, 3.709, 21.222], [9.173, 3.277, 19.313], [10.377, 5.493, 17.136], [5.692, 9.741, 22.684], [7.479, 9.5, 14.333], [0.887, 10.143, 17.483], [4.09, 4.24, 19.01], [9.364, 7.707, 20.098], [5.716, 2.777, 21.729], [2.189, 8.071, 23.825], [0.292, 0.846, 12.67], [0.71, 2.52, 17.64], [0.272, 1.256, 21.348], [9.196, 7.165, 22.018], [9.186, 9.735, 22.699], [2.47, 9.285, 16.435], [7.868, 5.294, 18.124], [2.692, 5.636, 14.094], [0.947, 7.836, 16.214], [7.914, 1.011, 14.366], [4.076, 7.351, 13.083], [0.147, 9.159, 20.101], [7.55, 5.584, 13.567], [9.404, 7.468, 16.116], [5.34, 5.52, 14.938], [3.723, 3.221, 14.778], [1.661, 5.949, 15.942], [2.005, 0.036, 13.498], [9.765, 1.148, 16.151], [5.922, 8.342, 14.76], [0.502, 0.378, 19.267], [10.418, 6.397, 14.243], [3.663, 10.309, 17.566], [6.166, 7.928, 17.971], [7.713, 6.445, 15.932], [2.335, 1.204, 19.695]]}, "structure_after_r2SCAN": {"cell_angstrom": [10.5, 10.5, 30.0], "elements": "Si O Si O O O O Si Si Si O Si Si O O O O O Si O O O Si Si O O Si O O Si Si O Si O O O O O Si O O Si O O O O O Si Si O O O O Si Si O O O O O O Si Si O O O O Si O Si O O O Hf Hf O Hf Hf O Hf Hf O O O O O O O O O Hf Hf Hf O O O O O O O Hf Hf Hf Hf O O O O Hf O O O Hf O O Hf O O O O O Hf O O O O O Hf O O O O Hf O Hf Hf Hf Hf O O O O O Hf Sr O O O Sr O Sr Zr O O Zr Zr Sr O Zr O O O O O", "tags": "11111001000011011001110101010110000100111000010100101100000111001011101122211121121121111122211112121112121211111212221211212212111211111211122111111111111111111111", "positions_angstrom": [[6.376, 6.952, 10.024], [1.242, 8.703, 12.62], [2.048, 4.494, 11.077], [3.452, 1.311, 12.488], [7.156, 0.512, 10.032], [4.228, 0.771, 6.402], [3.615, 0.023, 8.757], [10.166, 6.184, 10.523], [8.544, 1.323, 6.518], [1.654, 8.799, 7.022], [7.317, 7.693, 6.5], [6.32, 3.353, 6.554], [8.719, 3.472, 10.978], [7.363, 3.17, 10.216], [10.498, 6.438, 8.944], [6.422, 6.342, 11.496], [9.059, 5.013, 10.682], [3.289, 8.769, 6.853], [4.272, 9.977, 7.372], [6.72, 8.509, 10.091], [9.975, 2.526, 10.636], [1.917, 0.924, 15.058], [1.027, 1.058, 6.234], [5.913, 3.096, 9.549], [3.034, 5.487, 8.419], [4.849, 2.205, 10.369], [7.544, 6.204, 7.142], [9.689, 7.367, 11.537], [8.376, 9.32, 8.382], [4.822, 1.296, 11.713], [7.265, 2.475, 13.452], [3.107, 3.1, 7.528], [0.102, 6.146, 7.364], [7.594, 2.522, 5.97], [7.888, 10.376, 6.102], [7.508, 9.711, 12.239], [9.104, 5.886, 6.835], [1.35, 9.315, 8.564], [2.525, 4.061, 13.976], [9.72, 10.48, 10.339], [0.978, 5.665, 11.287], [2.081, 4.222, 8.064], [1.308, 1.248, 7.839], [0.946, 4.78, 7.056], [2.177, 1.953, 5.455], [2.15, 3.624, 12.43], [8.712, 1.345, 8.163], [6.591, 9.813, 10.964], [7.343, 9.203, 7.102], [6.665, 4.953, 6.562], [6.07, 1.823, 12.603], [1.139, 9.95, 5.975], [5.073, 10.206, 11.366], [4.124, 5.621, 9.569], [8.544, 0.18, 9.286], [5.803, 9.532, 7.494], [6.145, 2.661, 8.033], [0.892, 7.412, 6.714], [7.179, 6.339, 8.721], [8.392, 3.278, 12.558], [1.709, 3.775, 9.633], [0.126, 1.097, 11.087], [2.012, 0.276, 8.95], [4.918, 3.121, 5.717], [3.45, 5.333, 11.02], [10.025, 1.533, 5.873], [1.621, 0.813, 10.423], [10.446, 7.83, 12.961], [5.3, 4.564, 9.413], [3.613, 2.255, 6.228], [4.781, 7.07, 9.568], [9.315, 8.69, 13.825], [2.423, 10.262, 22.395], [9.429, 8.591, 23.525], [0.69, 6.154, 21.917], [0.228, 6.448, 19.768], [9.405, 3.321, 21.402], [0.67, 4.709, 18.57], [9.438, 5.165, 22.422], [5.634, 7.386, 16.087], [5.945, 8.221, 19.755], [7.679, 7.346, 23.653], [5.588, 5.627, 17.325], [7.716, 1.867, 20.995], [5.927, 2.198, 23.1], [4.746, 9.781, 19.59], [7.789, 9.378, 19.777], [9.113, 1.088, 18.172], [9.17, 8.151, 17.834], [2.747, 5.16, 17.157], [4.17, 0.863, 22.932], [7.671, 0.862, 22.944], [5.926, 8.599, 23.519], [7.661, 6.842, 19.991], [4.218, 4.249, 20.934], [2.436, 4.356, 19.399], [1.383, 3.621, 15.036], [4.181, 9.785, 24.235], [3.266, 9.354, 14.239], [9.429, 2.195, 23.115], [2.626, 2.499, 16.434], [5.549, 4.148, 15.875], [4.526, 1.116, 18.983], [4.189, 6.157, 21.915], [4.635, 6.542, 19.784], [2.428, 2.199, 23.097], [6.489, 0.911, 18.101], [2.418, 7.692, 21.718], [7.658, 2.522, 18.693], [4.366, 1.726, 21.088], [4.349, 3.166, 17.287], [8.646, 9.783, 15.965], [2.416, 3.169, 21.195], [5.94, 5.171, 22.412], [7.664, 4.309, 20.874], [0.668, 0.861, 22.942], [5.92, 7.691, 21.713], [4.179, 7.344, 23.656], [7.263, 3.521, 17.031], [0.675, 9.781, 24.244], [5.742, 3.124, 19.334], [7.831, 9.934, 17.874], [7.668, 9.784, 24.244], [3.65, 7.752, 16.35], [2.438, 5.169, 22.414], [0.68, 7.34, 23.662], [6.776, 3.67, 14.371], [7.694, 6.155, 21.915], [0.653, 4.216, 20.941], [9.394, 3.706, 19.063], [10.598, 5.895, 16.908], [5.928, 10.264, 22.383], [7.643, 9.79, 14.165], [1.17, 10.555, 17.304], [4.275, 4.768, 18.785], [9.593, 8.203, 19.803], [5.966, 3.3, 21.44], [2.425, 8.594, 23.524], [0.255, 0.94, 12.661], [0.957, 2.85, 17.518], [0.535, 1.774, 21.056], [9.432, 7.688, 21.717], [9.423, 10.258, 22.398], [2.665, 9.658, 16.19], [8.064, 5.718, 17.942], [2.696, 5.683, 14.034], [1.137, 8.242, 15.938], [7.943, 1.299, 14.312], [4.229, 7.303, 12.938], [0.326, 9.683, 19.833], [7.758, 5.803, 13.43], [9.599, 7.81, 15.879], [5.426, 5.894, 14.726], [3.827, 3.368, 14.744], [1.883, 6.328, 15.848], [2.1, 0.071, 13.226], [10.035, 1.613, 15.748], [6.063, 8.729, 14.613], [0.69, 0.914, 18.992], [10.511, 6.631, 14.087], [3.76, 11.145, 17.059], [6.378, 8.398, 17.699], [7.872, 6.799, 15.712], [2.571, 1.719, 19.351]]}, "run_times": ["melt and quench of 2 cells with the learned potential PET-MAD, 64 runs (164 atoms): 3,184 to 4,962 s each on 4 vCPUs (AMD EPYC, Intel Xeon).", "r²SCAN relaxation, 128 runs (164 atoms): 120 to 1,260 s each on 16 vCPUs (AMD EPYC, Intel Xeon).", "HSE06 single point, 4 runs (164 atoms): 461 to 1,024 s each on 16 vCPUs (AMD EPYC, Intel Xeon)."]}